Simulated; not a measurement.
{"formula": "BaYMn2O5", "space_group": "P4/mmm", "property": "electric field gradients and quadrupole couplings", "method": {"name": "r²SCAN+U (U = 1.7 eV on Mn)", "program": "dft", "known_error": "In our tests on 74 crystals, none a known magnet or with a U, 83 quadrupole couplings lay typically 10% from the measured ones, but small ones can be far off, and in four salts with nearly degenerate d orbitals Fe's Mössbauer splittings were mostly 1.6 to 3 times too large."}, "notes": ["The gradients are for atoms at rest. Vzz is the tensor's principal value of largest size. A coupling is the size of eQVzz/h, for the isotope's tabulated quadrupole moment Q (Stone, IAEA, INDC(NDS)-0833, 2021). A site's number counts its element's sites in the structure's order.", "The gradients are those of the magnetic state, whose order, uneven filling of the orbitals or slight distortion can give a site a gradient or an asymmetry that the structure's symmetry forbids. Where it makes a site's atoms differ, the largest is given. An NQR line leaves out the hyperfine field of that order, which would split it.", "The remaining notes are on the crystal's structure and ground state.", "A measured crystal that otherwise matches it is reported with a distortion to a lower symmetry, which the calculated one lacks.", "r²SCAN+U can choose the wrong magnetic order, or give one to a crystal that really has none."], "caution": "Some of these results are doubtful; see the notes after them.", "values": {"sites": {"Ba": {"Vzz_1e21_V_per_m2": 11.2, "asymmetry": 0.0, "isotope": "137Ba", "quadrupole_coupling_size_MHz": 63.8, "highest_NQR_line_MHz": 31.9}, "Y": {"Vzz_1e21_V_per_m2": -0.08, "asymmetry": 0.0}, "Mn": {"Vzz_1e21_V_per_m2": 1.11, "asymmetry": 0.0, "Vzz_axis": "along c (towards a neighbouring O)", "isotope": "55Mn", "quadrupole_coupling_size_MHz": 8.86, "highest_NQR_line_MHz": 2.66}, "O1": {"Vzz_1e21_V_per_m2": 3.87, "asymmetry": 0.0, "isotope": "17O", "quadrupole_coupling_size_MHz": 2.4, "highest_NQR_line_MHz": 0.719}, "O2": {"Vzz_1e21_V_per_m2": 6.25, "asymmetry": 0.17, "isotope": "17O", "quadrupole_coupling_size_MHz": 3.87, "highest_NQR_line_MHz": 1.15}}}, "structure": {"cell": {"a": 3.933, "c": 7.602}, "sites": [["Ba", "1a", 0, 0, 0], ["Y", "1b", 0, 0, 0.5], ["Mn", "2h", 0.5, 0.5, 0.268], ["O", "1c", 0.5, 0.5, 0], ["O", "4i", 0, 0.5, 0.3154]], "relaxed_in": "r²SCAN+U (U = 1.7 eV on Mn)", "starting_structure": "a calculated one from the Materials Project"}, "ground_state": {"method": "r²SCAN+U", "program": "dft", "energy_above_hull_meV_per_atom": 0, "magnetic_order": "antiferromagnetic", "kind_of_order_is_decided_in_this_method": false}, "notes_on_the_results": {"notes": ["By Löwdin's projections, Mn's d orbitals hold 5.17 electrons, and dxy + dx²−y² − (dxz + dyz)/2 − dz² is −0.16, with z along the axis of Vzz. These counts move charge from anions to cations, so they compare only between sites with like neighbours, and to about 0.03 electron. A positive imbalance makes Vzz more positive, but uneven p orbitals, which aren't counted, often outweigh it.", "At Ba, Y, O1 and O2, a coarser mesh of k-points may change the gradient by up to a quarter, or by 0.04 × 10²¹ V/m² where it is small.", "The remaining notes are on the crystal's structure and ground state.", "The Mn ions lie on a symmetry axis and, by a rough count from the net moment, may have their d level partly filled, and no run started from a Jahn–Teller distortion that alternates from ion to ion. So r²SCAN+U could have missed a gap that needs such a distortion, or an order of the orbitals or charges.", "The electrons with a U may settle in several states, and this is the lowest that a search found in this cell.", "The crystal comes out as a metal with its U, which suits insulators: a U favours moments, and an order of charges or orbitals that would open a gap can be missed."]}, "run_times": {"this_property": ["r²SCAN+U single point with electric field gradients, 2 runs (9 atoms, spin-polarised): 19 s (1,536 k-points) and 71 s (3,388 k-points) on 16 vCPUs.", "r²SCAN+U single point (9 atoms, 810 k-points, spin-polarised): 41 s on 4 vCPUs (AMD EPYC).", "Together these used 27 vCPU-minutes."]}}